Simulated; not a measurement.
{"step": "COH* → OH* + C*", "face": "θ-CuAl₂(001)", "about": "Part of a network of reactions for the thermal atomic layer deposition of CuAl2 on itself. The slab was cut from the crystal at rev-vdW-DF2's lattice (a = 6.044, c = 4.870 Å), and is 7.1 Å thick, with its lowest 55% of atoms held and Al outermost. In rev-vdW-DF2 it had the lowest surface energy of 29 endings of 9 low-index faces that aren't polar, each in its smallest cell, at chemical potentials midway between those of the film's equilibria with its two neighbouring solids. In rev-vdW-DF2's tests of this slab with Cl, CO and an adatom, a finer k-mesh than the energies' moved an energy of adsorption by up to 0.07 eV (5.8%), a wider cell (where the site was the same) by 0.02 eV (1.8%), and more held layers by 0.10 eV (8.0%), where the percentages are of those energies' mean size. The film is taken to be this form of the crystal, though it may grow in another, or be amorphous.", "method": "Plane-wave PAW DFT in our DFT code. rev-vdW-DF2 made the structures and vibrations, from starts that learned potentials proposed, and r²SCAN+rVV10, optB88-vdW and RPBE are single points on those structures. optB88-vdW is close kin to rev-vdW-DF2, so their agreement shows little, and RPBE has no dispersion, so it binds large fragments too weakly. A star marks what is adsorbed. Each fragment is alone in its cell on a clean face, where a film that grows is crowded and rough. Energies are electronic, with no zero-point energy unless they say so. The slab is Al64Cu24, with its lowest 48 atoms held, in a cell of 1.46 nm² by 22.5 Å, with a dipole correction. Its k-mesh is 3×3 for structures and 3×3 for energies, which are extrapolated from a Gaussian smearing of 0.2 eV. Each energy had a search for lower electronic states. rev-vdW-DF2's also tested for a magnet, and the other methods have spin only where it found one. Wavenumbers are with the slab held still, so by the reduced mass the stretch of a bond to one of its atoms is too low, by up to about half where that atom is much the lighter. Reactants and products are each at their lowest found, and apart, from runs that aren't among those timed here. Atoms count as bonded within 1.22 times the sum of their covalent radii plus 0.1 Å, and hollows of different stacking aren't told apart.", "search": "The learned potential PET-MAD began 18 scans and 40 guesses with the bonds half made, and refined the lowest, which it also tried at 24 other places. Another learned potential climbed from 32 copies of the lowest tops. DFT tried 3 of the lowest paths, and a lower one may exist. Moves between sites and conformers are taken to be faster than the step. One calculator jumped between all these structures, which is the likely cause of any warning on its trajectory's energy.", "known_errors": ["Against 15 barriers of small molecules on Ru, Rh, Ir and NiAl, derived from measurements (three are those of functionals that match molecular beams, one of them RPBE), the mean absolute error was 0.41 eV (46% of the mean size) in rev-vdW-DF2, 0.50 (55%) in r²SCAN+rVV10, 0.35 (39%) in optB88-vdW and 0.16 (18%) in RPBE. On average rev-vdW-DF2 put the 7 from the gas 0.56 eV (77%) too low, the 5 splittings on the surface 0.29 eV (31%) too low and the 3 recombinations 0.28 eV (22%) too high. In rev-vdW-DF2, 29 differences between them of over 0.2 eV (0.87 on average) were 58% off, and 86% had the right sign. So rev-vdW-DF2 missed our pass mark (0.2 eV and 25%, with differences under 50% off and 85% right in sign). RPBE met it. Trends between faces are barely tested. No measured case had a halogen, a precursor or a large ligand, or was on Mo or a silicide.", "A random 162 steps were searched again on PET-MAD alone, about three times as hard and from another seed. In rev-vdW-DF2 its top was over 0.1 eV lower (about 14% of a typical barrier) in 24, and that much higher in 11. Only 10 of the lower ones were converged saddles that lead to the products, and those were at most 0.5 eV lower.", "As a test of the program alone, VASP made r²SCAN+rVV10 single points on the same structures for 1099 steps of smaller fragments without spin. Its barriers differed from our DFT code's by a mean 0.004 eV (0.6% of their mean size), and by at most 0.03."], "outcome": "The top is a saddle that was converged on DFT's forces, with a negative curvature along its mode. DFT relaxations from its two sides gave the structures before and after it. Those could stop at 0.05 eV/Å, so either may be a shelf and no true minimum.", "top_above_the_reactants_eV": {"rev-vdW-DF2": 0.38, "r²SCAN+rVV10": 0.34, "optB88-vdW": 0.31, "RPBE": 0.52, "range": "0.21 eV, 54% of their mean size (0.07 eV without RPBE)"}, "reaction_energy_eV": {"rev-vdW-DF2": -1.59, "r²SCAN+rVV10": -1.81, "optB88-vdW": -1.66, "RPBE": -1.45, "range": "0.36 eV, 22% of their mean size (0.22 eV without RPBE)", "signs": "agree"}, "rates": {"about": "By transition-state theory, at kT/h over the highest in free energy of the top and the two sides, with no tunnelling, diffusion or count of equivalent paths. Where two fragments meet, a constant is per site, and is to be multiplied by both coverages. The adsorbate's atoms vibrate harmonically on a rigid slab, with imaginary modes and those under 50 cm⁻¹ raised to that, which understates the entropy of what is loosely bound.", "°C": [200, 300, 400], "forward": {"rev-vdW-DF2_zero_point_change_to_the_top_eV": -0.04, "rev-vdW-DF2_prefactor_over_the_top_at_300_°C_per_s": "2.8e+12", "log10_rate_constant_per_s": {"rev-vdW-DF2": [8.7, 9.4, 9.9], "r²SCAN+rVV10": [9.2, 9.7, 10.2], "optB88-vdW": [9.5, 10.0, 10.4], "RPBE": [7.2, 8.2, 8.8], "range": [2.3, 1.8, 1.6], "range_without_RPBE": [0.8, 0.6, 0.5]}}, "backward": {"rev-vdW-DF2_zero_point_change_to_the_top_eV": -0.01, "rev-vdW-DF2_prefactor_over_the_top_at_300_°C_per_s": "7.9e+12", "log10_rate_constant_per_s": {"rev-vdW-DF2": [-8.0, -4.3, -1.7], "r²SCAN+rVV10": [-9.9, -5.9, -3.1], "optB88-vdW": [-8.0, -4.3, -1.7], "RPBE": [-8.0, -4.4, -1.8], "range": [1.9, 1.6, 1.4], "range_without_RPBE": [1.9, 1.6, 1.4]}}}, "in_rev-vdW-DF2": {"apart": {"COH*": "C to 3 Al", "C*": "C to 4 Al and 1 Cu", "OH*": "O to 2 Al"}, "along_the_path": {"before": {"eV_against_the_top_on_the_structures_mesh": -0.14, "parting_C1–O2_Å": 1.53, "bonded": "C to 3 Al; O to 1 Al"}, "top": {"eV_against_the_top_on_the_structures_mesh": 0.0, "parting_C1–O2_Å": 1.88, "bonded": "C to 3 Al; O to 1 Al"}, "after": {"eV_against_the_top_on_the_structures_mesh": -1.54, "parting_C1–O2_Å": 3.17, "bonded": "C to 4 Al and 1 Cu; O to 1 Al"}}, "at_the_top": {"bonds_to_the_slab_Å": {"C1–Al(s)": [1.93, 1.97, 2.02], "O2–Al(s)": [1.86]}, "own_bonds_Å": {"O2–H3": 0.97}, "bader_charge_e": -2.39, "bader_charges_e": {"C1": -1.8, "O2": -1.15, "H3": 0.56}, "work_function_eV": {"clean": 4.06, "with_it": 4.07}, "largest_move_of_a_slab_atom_Å": 0.54, "wavenumbers_cm-1": "259i 139 312 402 460 578 618 745 3659", "structure_Å": "C1 0.00 0.00 1.03; O2 -0.32 -1.57 2.01; H3 -1.09 -1.35 2.58; Al(s) -1.46 1.10 0.31; Al(s) -0.55 -1.74 0.17; Al(s) 1.73 0.42 0.29"}}, "run_times": ["a search for a fragment's poses with the learned potential PET-MAD (91 atoms): 200 s on 16 vCPUs (AMD EPYC).", "a search for a step's saddles with the learned potential PET-MAD (91 atoms): 916 s on 16 vCPUs (AMD EPYC).", "rev-vdW-DF2 search for a saddle and its ends in our DFT code, with the learned potential PET-MAD choosing the steps (91 atoms): 1,140 s on 16 vCPUs (AMD EPYC).", "rev-vdW-DF2 relaxation of a slab in our DFT code (88 atoms): 45 s on 16 vCPUs (AMD EPYC).", "rev-vdW-DF2 single point on a slab in our DFT code, with a search for lower electronic states, 3 runs (88 to 91 atoms): 23 to 265 s each on 16 vCPUs (AMD EPYC).", "r²SCAN+rVV10 single point on a slab in our DFT code, with a search for lower electronic states, 2 runs (88 to 91 atoms): 96 to 196 s each on 16 vCPUs (AMD EPYC).", "optB88-vdW single point on a slab in our DFT code, with a search for lower electronic states, 2 runs (88 to 91 atoms): 29 to 54 s each on 16 vCPUs (AMD EPYC).", "RPBE single point on a slab in our DFT code, with a search for lower electronic states, 2 runs (88 to 91 atoms): 28 to 45 s each on 16 vCPUs (AMD EPYC).", "searches for saddles and their ends with a learned potential, and not DFT (91 atoms): 16 s on one shared H100.", "rev-vdW-DF2 force constants of an adsorbate by finite differences in our DFT code (91 atoms): 530 s on 16 vCPUs (AMD EPYC)."]}